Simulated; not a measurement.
{"formula": "LaInS2", "space_group": "P6_3/mmc", "property": "band gap", "method": {"name": "HSE06, without phonons or spin–orbit coupling, but for the values that name the coupling", "program": "dft", "known_error": "In our tests on 150 semiconductors to which it gave 1 to 4 eV, HSE06 missed the measured gap by 0.3 eV on average, and was up to about 1 eV too narrow in ionic ones."}, "values": {"band_gap_eV": 1.95, "gap_type": "indirect", "valence_top_at": "Γ", "conduction_bottom_at": "K", "least_direct_gap_eV": 2.4, "least_direct_gap_at": "M", "band_gap_with_spin_orbit_eV": 1.94}, "structure": {"cell": {"a": 4.215, "c": 14.838}, "sites": [["La", "2a", 0, 0, 0], ["In", "2c", "1/3", "2/3", 0.25], ["S", "4f", "1/3", "2/3", 0.6051]], "relaxed_in": "r²SCAN+rVV10", "starting_structure": "a calculated one from the Alexandria database"}, "ground_state": {"method": "r²SCAN+rVV10", "program": "dft", "energy_above_hull_meV_per_atom": 150, "band_gap_eV": 1.55, "magnetic_order": "none"}, "notes_on_the_results": {"notes": ["The gap with spin–orbit coupling is HSE06's, less the 0.01 eV that the coupling takes from the gap in r²SCAN on this structure."]}, "run_times": {"this_property": ["HSE06 single point (8 atoms, 72 k-points): 16 s on 16 vCPUs (AMD EPYC).", "r²SCAN single point, 2 runs (8 atoms): 8 s (72 k-points) and 14 s (243 k-points) on 4 vCPUs (AMD EPYC).", "r²SCAN single point with band energies, 2 runs (8 atoms, 72 k-points): 12 s (bands at 17 k-points) and 13 s (bands at 47 k-points) on 4 vCPUs (AMD EPYC).", "r²SCAN+SOC single point with band energies (8 atoms, 72 k-points, with a search for the band edges over many further k-points): 8 s on 16 vCPUs (AMD EPYC).", "Together these used 9.5 vCPU-minutes.", "Of these, the runs added for a study of the band edges with spin–orbit coupling (methods run: r²SCAN, r²SCAN+SOC) used 5.3 vCPU-minutes.", "A calculation may also rest on runs that weren't added for it."]}}